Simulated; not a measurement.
{"formula": "La2O2S", "space_group": "P-3m1", "property": "formation and cohesive energy", "units": {"formation energy": "eV per atom", "cohesive energy": "eV per atom"}, "notes": ["The measured volume is a single paper's, mostly at room temperature, and other papers' can differ from it by 1 or 2%.", "These energies are for 0 K, without zero-point motion, and without spin–orbit coupling unless their method names it.", "The starting structure is a measured one from the Crystallography Open Database, with 5 atoms in the primitive cell.", "A method without structure_from relaxed the crystal itself. Its time sums all of its runs on this crystal, with any search of magnetic orders. A method with structure_from starts from that ground state, whose runs its time leaves out, and so does one with relaxed_again_from, which then relaxes the crystal by its own method. Runs on elements and free atoms, which many crystals share, are mostly left out too. Machines differ, so like runs' times can differ severalfold. K-points are counted before symmetry."], "calculated": {"the local density approximation": [{"method": "LDA", "program": "our DFT code", "notes": ["Its PAW files were made for PBE, and in tests two programs' LDA formation energies typically differed by 0.01 eV per atom, and by 0.02 in oxides."], "values": {"formation energy": -3.391}, "vCPU_hours": 0.034, "longest_run": "Our DFT code, LDA relaxation (5 atoms, 144 k-points, 6 steps): 6 s on 4 vCPUs (Intel Xeon)"}], "GGAs": [{"method": "BLYP", "program": "our DFT code", "values": {"formation energy": -3.293}, "vCPU_hours": 0.029, "longest_run": "Our DFT code, BLYP relaxation (5 atoms, 144 k-points, 6 steps): 7 s on 4 vCPUs (Intel Xeon)"}, {"method": "PBE", "program": "VASP 6.6.1", "values": {"formation energy": -3.164}}, {"method": "PBE", "program": "our DFT code", "values": {"formation energy": -3.159}, "vCPU_hours": 0.031, "longest_run": "Our DFT code, PBE relaxation (5 atoms, 144 k-points, 6 steps): 5 s on 4 vCPUs (AMD EPYC)"}, {"method": "PBEsol", "program": "our DFT code", "values": {"formation energy": -3.21}, "vCPU_hours": 0.038, "longest_run": "Our DFT code, PBEsol relaxation (5 atoms, 144 k-points, 6 steps): 6 s on 4 vCPUs (Intel Xeon)"}, {"method": "PBEsol", "program": "VASP 6.6.1", "values": {"formation energy": -3.218}}, {"method": "revPBE", "program": "our DFT code", "values": {"formation energy": -3.041}, "vCPU_hours": 0.034, "longest_run": "Our DFT code, revPBE relaxation (5 atoms, 144 k-points, 6 steps): 8 s on 4 vCPUs (AMD EPYC)"}, {"method": "RPBE", "program": "our DFT code", "values": {"formation energy": -3.031}, "vCPU_hours": 0.034, "longest_run": "Our DFT code, RPBE single point (5 atoms, 144 k-points, spin-polarised): 6 s on 4 vCPUs (AMD EPYC)"}], "GGAs with dispersion forces": [{"method": "BEEF-vdW", "program": "VASP 6.6.1", "values": {"formation energy": -3.218}}, {"method": "optB86b-vdW", "program": "VASP 6.6.1", "values": {"formation energy": -3.328}}, {"method": "optB88-vdW", "program": "VASP 6.6.1", "values": {"formation energy": -3.412}}, {"method": "PBE+D3", "program": "our DFT code", "values": {"formation energy": -3.237}, "vCPU_hours": 0.036, "longest_run": "Our DFT code, PBE+D3 relaxation (5 atoms, 144 k-points, 5 steps): 6 s on 4 vCPUs (Intel Xeon)"}, {"method": "rev-vdW-DF2", "program": "VASP 6.6.1", "values": {"formation energy": -3.321}}, {"method": "revPBE+D3", "program": "our DFT code", "values": {"formation energy": -3.2}, "vCPU_hours": 0.036, "longest_run": "Our DFT code, revPBE+D3 single point with band energies (5 atoms, 144 k-points, bands at 83 k-points): 6 s on 4 vCPUs (Intel Xeon)"}, {"method": "rVV10", "program": "VASP 6.6.1", "values": {"formation energy": -3.341}}, {"method": "vdW-DF-cx", "program": "VASP 6.6.1", "values": {"formation energy": -3.278}}, {"method": "vdW-DF2", "program": "VASP 6.6.1", "values": {"formation energy": -3.483}}, {"method": "vdW-DF3-opt2", "program": "VASP 6.6.1", "values": {"formation energy": -3.344}}], "meta-GGAs": [{"method": "LAK", "program": "VASP 6.6.1", "values": {"formation energy": -3.466}, "notes_on_the_results": {"notes": ["Its formation energy is from double hcp La (space group P6_3/mmc, antiferromagnetic in LAK, unlike the real metal), O₂ molecules and orthorhombic S₈ (space group Fddd)."]}}, {"method": "MS2", "program": "VASP 6.6.1", "values": {"formation energy": -3.29}}, {"method": "revTPSS", "program": "VASP 6.6.1", "notes": ["In our tests this functional took one or more elements, which it isn't run on, to energies that seem too low by over 0.1 eV per atom. A compound could do the same."], "values": {"formation energy": -3.21}}, {"method": "r²SCAN", "program": "our DFT code", "values": {"formation energy": -3.46, "cohesive energy": 6.76}, "vCPU_hours": 0.026, "longest_run": "Our DFT code, r²SCAN relaxation (5 atoms, 144 k-points, 6 steps): 5 s on 4 vCPUs (AMD EPYC)"}, {"method": "r²SCAN", "program": "VASP 6.6.1", "values": {"formation energy": -3.473, "cohesive energy": 6.75}}, {"method": "r²SCAN", "program": "ABINIT 10.8.3", "notes": ["With this program's PAW files, the formation energies of some oxides, nitrides and fluorides lay 0.04 to 0.07 eV per atom from another program's in tests."], "values": {"formation energy": -3.437}}, {"method": "r²SCAN+D3", "program": "our DFT code", "values": {"formation energy": -3.497}, "vCPU_hours": 0.033, "longest_run": "Our DFT code, r²SCAN+D3 single point with band energies (5 atoms, 144 k-points, bands at 83 k-points): 6 s on 4 vCPUs (Intel Xeon)"}, {"method": "r²SCAN+D4", "program": "our DFT code", "values": {"formation energy": -3.506}, "vCPU_hours": 0.036, "longest_run": "Our DFT code, r²SCAN+D4 single point with band energies (5 atoms, 144 k-points, bands at 83 k-points): 7 s on 4 vCPUs (Intel Xeon)"}, {"method": "r²SCAN+rVV10", "program": "our DFT code", "values": {"formation energy": -3.499, "cohesive energy": 6.95}, "vCPU_hours": 0.036, "longest_run": "Our DFT code, r²SCAN+rVV10 relaxation (5 atoms, 144 k-points, 5 steps): 8 s on 4 vCPUs (Intel Xeon 6975P-C)"}, {"method": "SCAN", "program": "VASP 6.6.1", "values": {"formation energy": -3.499}}], "hybrid functionals": [{"method": "B3LYP", "program": "our DFT code", "values": {"formation energy": -3.487}, "vCPU_hours": 0.1, "longest_run": "Our DFT code, B3LYP single point with band energies (5 atoms, 75 k-points, bands at 3 k-points): 8 s on 16 vCPUs (AMD EPYC)"}, {"method": "HSE06", "program": "our DFT code", "values": {"formation energy": -3.326}, "vCPU_hours": 0.16, "longest_run": "Our DFT code, HSE06 relaxation (5 atoms, 36 k-points, 5 steps): 20 s on 16 vCPUs (AMD EPYC)"}, {"method": "HSE06", "program": "VASP 6.6.1", "values": {"formation energy": -3.339}}, {"method": "HSE06+D3", "program": "our DFT code", "values": {"formation energy": -3.417}, "vCPU_hours": 0.11, "longest_run": "Our DFT code, r²SCAN+rVV10 relaxation (5 atoms, 144 k-points, 5 steps): 8 s on 4 vCPUs (Intel Xeon 6975P-C)"}, {"method": "HSEsol", "program": "our DFT code", "values": {"formation energy": -3.386}, "vCPU_hours": 0.21, "longest_run": "Our DFT code, HSEsol relaxation (5 atoms, 36 k-points, 6 steps): 27 s on 16 vCPUs (AMD EPYC)"}, {"method": "PBE0", "program": "our DFT code", "values": {"formation energy": -3.366}, "vCPU_hours": 0.099, "longest_run": "Our DFT code, PBE0 relaxation (5 atoms, 36 k-points, 5 steps): 8 s on 16 vCPUs (AMD EPYC)"}, {"method": "r²SCAN0", "program": "our DFT code", "values": {"formation energy": -3.564}, "vCPU_hours": 0.12, "longest_run": "Our DFT code, r²SCAN0 relaxation (5 atoms, 36 k-points, 5 steps): 13 s on 16 vCPUs (AMD EPYC)"}, {"method": "r²SCANh", "program": "our DFT code", "values": {"formation energy": -3.504}, "vCPU_hours": 0.12, "longest_run": "Our DFT code, r²SCANh single point with band energies (5 atoms, 75 k-points, bands at 3 k-points): 12 s on 16 vCPUs (Intel Xeon)"}]}, "without_a_value": [{"methods": ["AM05 in VASP"], "why": "It ran, and gave no value of this that we count. Its report says: Elemental O couldn't be calculated in AM05, so there is no formation energy."}, {"methods": ["r²SCAN-L in VASP"], "why": "Our set-up doesn't run it."}, {"methods": ["OFR2 in VASP"], "why": "Our set-up doesn't run it."}]}